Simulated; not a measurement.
{"fragment": "SiClN(CH3)2", "formula": "SiC2H6NCl", "face": "NiSi(111)", "about": "Part of a network of reactions for the thermal atomic layer deposition of NiSi on itself. The slab was cut from the crystal at rev-vdW-DF2's lattice (a = 5.156, b = 3.364, c = 5.600 Å), and is 8.2 Å thick, with its lowest 57% of atoms held and Ni and Si outermost. In rev-vdW-DF2 it had the lowest surface energy, by only 1 to 3%, of 39 endings of 9 low-index faces that aren't polar, each in its smallest cell, at chemical potentials midway between those of the film's equilibria with its two neighbouring solids. In rev-vdW-DF2's tests of this slab with Cl, CO and an adatom, a finer k-mesh than the energies' moved an energy of adsorption by up to 0.01 eV (0.8%), a wider cell (where the site was the same) by 0.009 eV (0.7%), and more held layers by 0.03 eV (2.3%), where the percentages are of those energies' mean size.", "method": "Plane-wave PAW DFT. rev-vdW-DF2 made the structures and vibrations, from starts that learned potentials proposed, and r²SCAN+rVV10, optB88-vdW and RPBE are single points on those structures. optB88-vdW is close kin to rev-vdW-DF2, so their agreement shows little, and RPBE has no dispersion, so it binds large fragments too weakly. A star marks what is adsorbed. Each fragment is alone in its cell on a clean face, where a film that grows is crowded and rough. Energies are electronic, with no zero-point energy unless they say so. The slab is Ni42Si48, with its lowest 51 atoms held, in a cell of 1.16 nm² by 25 Å, with a dipole correction. Its k-mesh is 2×2 shifted for structures and 3×3 shifted for energies, which are extrapolated from a Gaussian smearing of 0.2 eV. Each energy had a search for lower electronic states. rev-vdW-DF2's also tested for a magnet, and the other methods have spin only where it found one. Free molecules and solids were relaxed in rev-vdW-DF2 too, in cells and meshes of their own, and each method has one cutoff for them and the slab. Atoms count as bonded within 1.22 times the sum of their covalent radii plus 0.1 Å, and hollows of different stacking aren't told apart. Wavenumbers are with the slab held still, so by the reduced mass the stretch of a bond to one of its atoms is too low, by up to about half where that atom is much the lighter.", "search": "The learned potential PET-MAD relaxed 112 starts, which were made by docking it at random sites. It then tried 96 changes to the lowest. Another learned potential relaxed 144 more starts. DFT relaxed 5 of the proposed structures.", "known_errors": ["Against 9 binding energies of H, O and small molecules on Ru, Rh and Ir, derived from measurements, the mean absolute error was 0.33 eV (29% of the mean size) in rev-vdW-DF2, 0.49 (43%) in r²SCAN+rVV10, 0.33 (29%) in optB88-vdW and 0.29 (25%) in RPBE. In rev-vdW-DF2, all of them were too strong. RPBE's error is mostly that of NH₃ and two alkanes, which it binds too weakly or not at all. In rev-vdW-DF2, 7 differences between them of over 0.2 eV (0.61 on average) were 25% off, and 100% had the right sign. So rev-vdW-DF2 missed our pass mark (0.2 eV and 25%, with differences under 50% off and 85% right in sign). Trends between faces are barely tested. No measured case had a halogen, a precursor or a large ligand, or was on Mo or a compound.", "A random 75 early fragments were searched again, about three times as hard and from another seed. In rev-vdW-DF2 that found a state over 0.1 eV lower (3% of a mean formation energy) in 6 of them, by at most 0.8 eV. The larger ones among them had had about 50 to 65 starts on PET-MAD, where later ones have 112."], "first_starts_that_became_something_else_on_PET-MAD": {"SiN(CH3)2* + Cl*": 11}, "formation_energy_eV": {"reaction": "2 CH4(g) + NH3(g) + SiH4(g) + HCl(g) → SiClN(CH3)2* + 5 H2(g)", "rev-vdW-DF2": -0.95, "r²SCAN+rVV10": -1.01, "optB88-vdW": -0.91, "RPBE": 0.84, "range": "1.85 eV, 199% of their mean size (0.10 eV without RPBE)", "signs": "differ, but only by RPBE's"}, "in_rev-vdW-DF2": {"bonded": "N to 1 Si; Si to 1 Ni and 2 Si", "bonds_to_the_slab_Å": {"N5–Si(s)": [1.95], "Si10–Si(s)": [2.37, 2.46], "Si10–Ni(s)": [2.45]}, "own_bonds_Å": {"C1–N5": 1.49, "N5–C6": 1.5, "N5–Si10": 1.96, "Si10–Cl11": 2.12}, "bader_charge_e": -0.4, "bader_charges_e": {"C1": 0.27, "N5": -1.48, "C6": 0.27, "Si10": 1.1, "Cl11": -0.74}, "work_function_eV": {"clean": 4.92, "with_it": 4.33}, "d_band_centre_of_the_bonded_atoms_when_clean_eV": -2.02, "largest_move_of_a_slab_atom_Å": 0.79, "poses_and_their_eV_above_it_on_the_structures_mesh": [["N to 1 Si; Si to 1 Ni and 2 Si", 0.0], ["N to 1 Si; Si to 2 Si", 0.02], ["N to 1 Si; Si to 1 Ni and 3 Si", 0.02], ["N to 1 Si; Si to 2 Si", 0.09], ["N to 1 Si; Si to 3 Si", 0.13]], "structure_Å": "C1 0.00 0.00 2.48; H2 -0.53 0.13 3.43; H3 -0.01 0.95 1.93; H4 1.05 -0.29 2.66; N5 -0.68 -1.07 1.69; C6 -0.77 -2.27 2.58; H7 -1.35 -3.06 2.10; H8 -1.27 -1.98 3.52; H9 0.24 -2.64 2.80; Si10 -2.43 -0.49 1.02; Cl11 -3.31 -0.17 2.93; Si(s) 0.22 -1.46 0.01; Si(s) -2.05 1.45 -0.28; Si(s) -3.00 -2.54 -0.22; Ni(s) -4.51 -0.72 -0.26"}, "notes_on_the_results": {"doubts": ["It moves an atom of the slab by 0.79 Å, so it doesn't simply lie on the face as that was cut."]}, "run_times": ["a search for a fragment's poses with the learned potential PET-MAD (101 atoms): 995 s on 16 vCPUs (AMD EPYC).", "relaxations with a learned potential, and not DFT (101 atoms): 26 s on one shared H100.", "rev-vdW-DF2 relaxation of a slab, 6 runs (90 to 101 atoms): 40 to 190 s each on 16 vCPUs (AMD EPYC).", "rev-vdW-DF2 single point on a slab, with a search for lower electronic states, 4 runs (90 to 101 atoms): 27 to 491 s each on 16 vCPUs (AMD EPYC).", "r²SCAN+rVV10 single point on a slab, with a search for lower electronic states, 2 runs (90 to 101 atoms): 126 to 217 s each on 16 vCPUs (AMD EPYC).", "optB88-vdW single point on a slab, with a search for lower electronic states, 2 runs (90 to 101 atoms): 44 to 88 s each on 16 vCPUs (AMD EPYC).", "RPBE single point on a slab, with a search for lower electronic states, 2 runs (90 to 101 atoms): 29 to 76 s each on 16 vCPUs (AMD EPYC).", "rev-vdW-DF2 force constants of an adsorbate by finite differences in the DFT code, 2 runs (101 atoms): 562 to 705 s each on 16 vCPUs (AMD EPYC)."]}